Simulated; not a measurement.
{"formula": "La3AlVSe7", "space_group": "P6_3", "property": "lattice thermal conductivity", "of": {"temperature_K": 300}, "method": {"name": "the phonons' Boltzmann equation with three-phonon, four-phonon and isotope scattering but none by spins, and wave-like tunnelling between branches, on forces from r²SCAN+rVV10", "program": "The DFT code, phono3py 4.13 and FourPhonon 1.3, with our own scripts for the force constants", "known_error": "In our test of r²SCAN near 300 K on 44 crystals that are bonded in three dimensions, it lay typically 13% above single crystals' measured values and 50% above polycrystals', and one in ten was off by a factor of 2. None of those was a metal or a magnet, or held hydrogen."}, "notes": ["The crystal is taken as perfectly ordered, and any mixing of its elements on one kind of site, as in a solid solution, would usually lower the conductivity, and greatly if their masses differ widely.", "The conductivity is a mean over directions, for the perfect lattice as it is at 0 K, whether or not that survives to this temperature.", "The force constants were fitted to the forces in 58 randomly displaced supercells, with Born charges found by perturbation theory with PBEsol+U, on the crystal as relaxed in that, with a U of 2.4 eV on V.", "The forces are those of the antiferromagnetic state that was calculated, at 0 K. Heat that the spins carry is left out, and so is their scattering of phonons. That scattering would lower the lattice's part, above all where the spins are disordered. In our test at 300 K, MnF₂, MnO and MnTe, and NiO and Fe₂O₃ with a U, came out at 0.7 to 1.4 times their measured conductivities, but Cr₂O₃ at 3.4 times.", "The strongest bonds set the cubic forces' share, which says little of a loosely held atom.", "The carriers' medians are weighted by the heat that each mode carries, and that of the free path needn't be the product of the other two. These medians follow whichever modes still carry the heat, so more scattering can raise them.", "Branches are counted from the lowest at each wavevector.", "The phonons' mesh has 225 wavevectors, and a listed mode's share of the heat is that of all its equivalent wavevectors together. The modes nearest Γ also stand for the longer waves that the mesh misses, so their shares, and those of the lowest frequencies, depend on the mesh.", "Tunnelling between branches is in the conductivity, and is left out of the shares of the heat and of the medians.", "An element's sites are numbered in the order in which the structure lists them.", "The heat capacity and the diffusivity too are the vibrations' alone.", "Wavevectors q are in the reciprocal axes of the conventional cell.", "The remaining notes are on the crystal's structure and ground state.", "Without a U, the gap in r²SCAN+rVV10 of a compound with moments on an open d shell can be several times too narrow.", "r²SCAN+rVV10 can choose the wrong magnetic order, or give one to a crystal that really has none."], "values": {"conductivity_W_per_m_K": 1.4, "conductivity_by_axis_W_per_m_K": {"a": 1.1, "b": 1.1, "c": 1.9}, "isotopically_pure_conductivity_W_per_m_K": 1.4, "conductivity_in_100_nm_grains_W_per_m_K": 1.0, "conductivity_by_axis_within_one_100_nm_grain_W_per_m_K": {"a": 0.85, "b": 0.85, "c": 1.4}, "frequency_below_which_heat_is_carried_in_100_nm_grains_cm-1": {"50%": 38, "90%": 114}, "percent_of_heat_by_the_lowest_three_branches_in_100_nm_grains": 59, "lattice_thermal_diffusivity_mm2_per_s": 0.9, "isochoric_heat_capacity_MJ_per_m3_K": 1.54, "heat_carriers": {"median_free_path_nm": 30, "median_speed_km_per_s": 1.8, "median_lifetime_ps": 15, "percent_of_heat_capacity_that_carries_half_the_heat": 0.64}, "frequency_below_which_heat_is_carried_cm-1": {"50%": 32, "90%": 102}, "percent_of_heat_by_frequency_cm-1": {"0 to 20": 19, "20 to 40": 46, "40 to 60": 12, "60 to 80": 8, "80 to 100": 5, "100 to 120": 4, "120 to 140": 2, "over 140": 4}, "percent_of_heat_by_branch": {"1": 26, "2": 24, "3": 19, "4": 3, "5": 2, "6": 2, "7 to 72": 24}, "modes_that_carry_the_most_heat": [{"branch": 3, "at": "q = (1/5, 0, 1/9)", "equivalent_wavevectors": 12, "frequency_cm-1": 37, "speed_km_per_s": 3.2, "lifetime_ps": 15, "percent_of_heat": 7.1}, {"branch": 1, "at": "q = (1/5, 0, 0)", "equivalent_wavevectors": 6, "frequency_cm-1": 17, "speed_km_per_s": 2.1, "lifetime_ps": 40, "percent_of_heat": 5.3}, {"branch": 3, "at": "q = (1/5, 0, 0)", "equivalent_wavevectors": 6, "frequency_cm-1": 28, "speed_km_per_s": 3.1, "lifetime_ps": 18, "percent_of_heat": 5.1}, {"branch": 2, "at": "q = (1/5, 0, 0)", "equivalent_wavevectors": 6, "frequency_cm-1": 18, "speed_km_per_s": 2.4, "lifetime_ps": 31, "percent_of_heat": 5.1}, {"branch": 2, "at": "q = (1/5, 0, 1/9)", "equivalent_wavevectors": 12, "frequency_cm-1": 22, "speed_km_per_s": 2.2, "lifetime_ps": 23, "percent_of_heat": 5.0}, {"branch": 3, "at": "q = (0, 0, 1/9)", "equivalent_wavevectors": 2, "frequency_cm-1": 20, "speed_km_per_s": 3.5, "lifetime_ps": 48, "percent_of_heat": 4.5}, {"branch": 1, "at": "q = (1/5, 0, 1/9)", "equivalent_wavevectors": 12, "frequency_cm-1": 17, "speed_km_per_s": 1.8, "lifetime_ps": 30, "percent_of_heat": 4.4}, {"branch": 1, "at": "q = (1/5, 0, 2/9)", "equivalent_wavevectors": 12, "frequency_cm-1": 26, "speed_km_per_s": 2.2, "lifetime_ps": 18, "percent_of_heat": 3.1}], "heat_capacity_weighted_anharmonic_linewidth_percent_of_frequency": 1.3, "cubic_forces_at_classical_thermal_displacements_percent_of_harmonic": 18, "four_phonon_percent_of_heat_carrying_phonons_scattering": 4, "tunnelling_percent_of_conductivity": 12}, "structure": {"cell": {"a": 10.468, "c": 6.445}, "sites": [["La", "6c", 0.1544, 0.3759, 0], ["Al", "2b", "1/3", "2/3", 0.4177], ["V", "2a", 0, 0, 0.315], ["Se", "2b", "1/3", "2/3", 0.7826], ["Se", "6c", 0.098, 0.2341, 0.5666], ["Se", "6c", 0.0915, 0.5684, 0.2777]], "relaxed_in": "r²SCAN+rVV10", "starting_structure": "a guess, made by putting other elements into another crystal's structure, and relaxing or resizing it with learned potentials"}, "ground_state": {"method": "r²SCAN+rVV10", "program": "dft", "energy_above_hull_meV_per_atom": 0, "magnetic_order": "antiferromagnetic"}, "notes_on_the_results": {"notes": ["The conductivity would be 4% higher without four-phonon scattering, and unchanged in the relaxation-time approximation.", "Our own correction for the longest sound waves, which phono3py's mesh samples poorly, gives 14% of the conductivity.", "The grains' walls are taken to scatter every phonon. The conductivity in grains includes 0.17 W/(m K) of tunnelling, which was calculated again with the walls' scattering added to the modes' widths. The values by axis within one grain include tunnelling.", "Tunnelling isn't calculated again for the mean values without four-phonon scattering and with one isotope of each element, but is held at 0.17 W/(m K).", "By the fitted force constants, the lowest optical mode at Γ is 39 cm⁻¹, moving the atoms mostly perpendicular to c, with 67% of its kinetic energy on La and 32% on Se (16% on Se2 and 15% on Se3); and the lowest mode of the waves that double the cell, at M, is 33 cm⁻¹, moving the atoms mostly perpendicular to c, with 56% of its kinetic energy on La and 42% on Se (25% on Se3 and 12% on Se2). Under 40 cm⁻¹ the fit can be off by tens of cm⁻¹, and can hide a weak instability. A mode can be low because its atoms are heavy, so these shares needn't show which atom is held most loosely.", "A separate calculation of its harmonic spectrum, by frozen waves, found no imaginary mode at its own wavevectors."]}, "run_times": {"this_property": ["Drawing of randomly displaced supercells: 2 s on 4 vCPUs (AMD EPYC).", "r²SCAN+rVV10 single point, 62 runs (spin-polarised): from 29 s (72 atoms, 4 k-points) to 6.9 min (120 atoms, 12 k-points) on 16 vCPUs, summing to 87 min.", "PBEsol+U single point (24 atoms, 36 k-points, spin-polarised): 72 s on 4 vCPUs (AMD EPYC).", "PBEsol+U single point (24 atoms, 96 k-points, spin-polarised): 36 s on 16 vCPUs (AMD EPYC).", "PBEsol+U relaxation (24 atoms, 36 k-points, spin-polarised, 6 steps): 40 s on 16 vCPUs (AMD EPYC).", "PBEsol+U single point with band energies, 3 runs (24 atoms, 96 k-points, spin-polarised): from 58 s (bands at 32 k-points) to 2.0 min (bands at 84 k-points) on 16 vCPUs (AMD EPYC), summing to 4.9 min.", "PBEsol+U DFPT permittivity and Born charges with their ground state (24 atoms, 45 k-points, further k-points of its own for the field's response, spin-polarised): 3.4 min on 16 vCPUs (AMD EPYC).", "phono3py and FourPhonon, phonon Boltzmann transport with three-phonon scattering and randomly sampled four-phonon processes, after a fit of force constants to given forces (24 atoms, 225 three-phonon q-points): 3.5 min on 16 vCPUs (AMD EPYC).", "Together these used 27 vCPU-hours."]}}